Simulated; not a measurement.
{"formula": "Fr2KV3F12", "space_group": "R-3", "property": "effective masses", "method": {"name": "r²SCAN+U without spin–orbit coupling or phonons, as the bare bands' conductivity masses, averaged over each edge's carriers at 300 K", "program": "The DFT code and BoltzTraP2 26.3.1"}, "notes": ["A carrier's mass is the harmonic mean over directions.", "The distance to the next band is the least at one k-point, among the states within 0.1 eV of the edge.", "A density-of-states mass is that of one band with both spins which would hold as many carriers.", "The moments are held in their order, which a real crystal may have lost at 300 K. Another order, even of nearly the same energy, can halve or double a heavy mass.", "Values are capped at 50 mₑ. A heavier mass is only rough, and the interpolation's noise can make it far too light.", "These masses can depend strongly on the U, and with the same U two codes differed by a quarter in one of our tests. Real carriers in such a crystal may hop as small polarons, which are left out.", "Coordinates of k are in the reciprocal axes of the conventional cell.", "The remaining notes are on the crystal's structure and ground state.", "Nearly all the compounds of Fr from which the hull is built are copies of like elements' compounds, so a missing competing phase is likelier than usual.", "In our tests on five chlorides and bromides, the gap in r²SCAN with a U was up to 1.5 eV too narrow. We have tested no fluoride, whose gap may be several eV too narrow.", "r²SCAN+U can choose the wrong magnetic order, or give one to a crystal that really has none.", "With a U, an order of the d orbitals can distort a crystal far more than it really does."], "caution": "Some of these results are doubtful; see the notes after them.", "values": {"electron_mass_mₑ": "over 50", "electron_masses_by_direction_mₑ": {"in the ab plane": "over 50", "along c": "over 50"}, "electron_density_of_states_mass_mₑ": 26, "effective_density_of_conduction_states_at_300_K_per_cm3": 3.2e+21, "conduction_bottom_at": "Γ", "distance_to_the_next_conduction_band_of_its_spin_eV": 0.0, "distance_to_the_conduction_bottom_of_the_other_spin_eV": 1.22, "hole_mass_mₑ": "over 50", "hole_masses_by_direction_mₑ": {"in the ab plane": "over 50", "along c": "over 50"}, "hole_density_of_states_mass_mₑ": 32, "effective_density_of_valence_states_at_300_K_per_cm3": 4.4e+21, "valence_top_at": "zone-boundary point k = (0, 0, 1.5)", "distance_to_the_next_valence_band_of_its_spin_eV": 0.0, "distance_to_the_valence_top_of_the_other_spin_eV": "over 3"}, "structure": {"cell": {"a": 7.539, "c": 18.967}, "sites": [["Fr", "6c", 0, 0, 0.3852], ["K", "3a", 0, 0, 0], ["V", "9d", 0.5, 0, 0.5], ["F", "18f", 0.02, 0.5084, 0.401], ["F", "18f", 0.0789, 0.5443, 0.8266]], "relaxed_in": "r²SCAN+U (U = 1 eV on V)", "starting_structure": "a guess, made by putting other elements into another crystal's structure, with its cell estimated from like compounds, by learned potentials and a fit to DFT's volumes"}, "ground_state": {"method": "r²SCAN+U", "program": "dft", "energy_above_hull_meV_per_atom": 0, "magnetic_order": "ferromagnetic", "kind_of_order_is_decided_in_this_method": false}, "notes_on_the_results": {"notes": ["The conduction band comes within 0.02 eV of its bottom at the zone-boundary point k = (0, 0, 1.5) too.", "Electrons, whose edge lies at Γ: 71 mₑ in the ab plane and 1500 along c, with a harmonic mean of 100. Their band comes within 0.02 eV of that edge at the zone-boundary point k = (0, 0, 1.5), where the gap counts as direct. Their density-of-states mass, that of one band with both spins which would hold as many carriers as all their valleys do, is 25.5 mₑ. At the edge's own wavevector, the next band of its spin lies 0.10 eV higher. Among the states within 0.1 eV of the edge, that vertical distance falls to zero. The other spin's edge lies about 1.22 eV higher.", "Holes, whose edge lies at the zone-boundary point k = (0, 0, 1.5): 180 mₑ in the ab plane and 270 along c, with a harmonic mean of 200. Their density-of-states mass, that of one band with both spins which would hold as many carriers as all their valleys do, is 31.6 mₑ. At the edge's own wavevector, the next band of its spin lies 0.02 eV lower. Among the states within 0.1 eV of the edge, that vertical distance falls to zero. The other spin's edge lies about 3.39 eV lower.", "The gap of these bands, 1.80 eV, is well under HSE06's, 3.33, but HSE06 can overstate the gaps of such compounds, so either may be the nearer.", "The interpolation failed our checks on a uniform k-mesh of 216 points, so these masses are from one of 512, with any finer points near the band edges.", "The remaining notes are on the crystal's structure and ground state.", "The crystal's structure is within 0.1 Å of space group R-3m.", "The crystal's relaxation began in space group R-3m with 18 atoms in the primitive cell, and didn't keep that symmetry.", "The magnetic order is undecided, since the lowest states are too close to rank with confidence."], "on_the_method": {"known_error": "We have no test on magnets or on bands as narrow as its electrons' and holes', whose masses depend strongly on the functional and the U, and whose real carriers often hop as small polarons."}}, "run_times": {"this_property": ["r²SCAN+U single point with band energies, 10 runs (18 atoms, 256 k-points, spin-polarised): from 20 s (bands at 1 k-point) to 2.5 min (bands at 408 k-points) on 16 vCPUs, summing to 14 min.", "BoltzTraP2, band interpolation and Boltzmann transport, 2 runs (18 atoms, 8 bands): 5 s (105 irreducible k-points) and 10 s (458 irreducible k-points) on 4 vCPUs (Intel Xeon).", "Together these used 3.7 vCPU-hours."]}}